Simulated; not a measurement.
{"formula": "AgPd4Te8", "space_group": "F-43m", "property": "electric field gradients and quadrupole couplings", "method": {"name": "r²SCAN+rVV10", "program": "our DFT code", "known_error": "In our tests on 74 crystals, 83 quadrupole couplings of various elements lay typically 10% from the measured ones, and within 25% four times in five, though small ones can be far off."}, "notes": ["The gradients are for atoms at rest. Vzz is the tensor's principal value of largest size. A coupling is the size of eQVzz/h, for the isotope's tabulated quadrupole moment Q (Stone, IAEA, INDC(NDS)-0833, 2021). A site's number counts its element's sites in the structure's order.", "Spin–orbit coupling is left out, which can move the gradients at and beside Te. In our tests it moved some heavy elements' by next to nothing, and Bi's in Bi₂Se₃ by over half.", "The gradient at Pd is what is left of large parts that cancel. In our repeats of gradients over 0.3 × 10²¹ V/m² that passed our other checks, our DFT code's and VASP's sizes differed by over a quarter at 3 of 36 sites of Pd and 12 of 55 of Pt."], "caution": "Some of these results are doubtful; see the notes after them.", "values": {"sites": {"Ag": {"Vzz_1e21_V_per_m2": 0.0}, "Pd": {"Vzz_1e21_V_per_m2": -2.14, "asymmetry": 0.0, "Vzz_axis": "along ⟨111⟩", "isotope": "105Pd", "quadrupole_coupling_size_MHz": 34.2, "highest_NQR_line_MHz": 10.3}, "Te1": {"Vzz_1e21_V_per_m2": -1.93, "asymmetry": 0.0}, "Te2": {"Vzz_1e21_V_per_m2": 1.96, "asymmetry": 0.0}}}, "structure": {"cell": {"a": 11.26}, "sites": [["Ag", "4a", 0, 0, 0], ["Pd", "16e", 0.3777, 0.3777, 0.3777], ["Te", "16e", 0.1384, 0.1384, 0.1384], ["Te", "16e", 0.6158, 0.6158, 0.6158]], "relaxed_in": "r²SCAN+rVV10", "starting_structure": "a calculated one from the Alexandria database"}, "ground_state": {"method": "r²SCAN+rVV10", "program": "our DFT code", "energy_above_hull_meV_per_atom": 83, "magnetic_order": "none"}, "notes_on_the_results": {"notes": ["Among the atoms of Pd, Vzz lies along 4 different directions.", "By Löwdin's projections, Pd's d orbitals hold 9.13 electrons, and dxy + dx²−y² − (dxz + dyz)/2 − dz² is +0.01, with z along the axis of Vzz. These counts move charge from anions to cations, so they compare only between sites with like neighbours, and to about 0.03 electron. A positive imbalance makes Vzz more positive, but uneven p orbitals, which aren't counted, often outweigh it.", "At Te1 and Te2, a coarser mesh of k-points may change the gradient by up to a quarter, or by 0.04 × 10²¹ V/m² where it is small."]}, "run_times": {"this_property": ["Our DFT code, r²SCAN+rVV10 single point with electric field gradients (13 atoms, 8×8×8 k-mesh): 19 s on 16 vCPUs (Intel Xeon).", "Our DFT code, r²SCAN+rVV10 single point with electric field gradients (13 atoms, 7×7×7 k-mesh): 52 s on 4 vCPUs (Intel Xeon).", "Our DFT code, r²SCAN+rVV10 single point (13 atoms, 7×7×7 k-mesh): 64 s on 4 vCPUs (Intel Xeon).", "Together these used 13 vCPU-minutes."]}}